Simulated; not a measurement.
{"formula": "Ba2Ru3O8", "space_group": "C2/m", "property": "effective masses", "method": {"name": "r²SCAN without spin–orbit coupling or phonons, as the bare bands' conductivity masses, averaged over each edge's carriers at 300 K", "program": "The DFT code and BoltzTraP2 26.3.1", "known_error": "We have no test on magnets or on bands as narrow as its electrons' and holes', whose masses depend strongly on the functional, and whose real carriers often hop as small polarons."}, "notes": ["A carrier's mass is the harmonic mean over directions.", "The distance to the next band is the least at one k-point, among the states within 0.1 eV of the edge.", "The masses are averaged over magnetic domains.", "The moments are held in their order, which a real crystal may have lost at 300 K. Another order, even of nearly the same energy, can halve or double a heavy mass.", "Values are capped at 50 mₑ. A heavier mass is only rough, and the interpolation's noise can make it far too light.", "The remaining notes are on the crystal's structure and ground state.", "r²SCAN can choose the wrong magnetic order, or give one to a crystal that really has none."], "caution": "Some of these results are doubtful; see the notes after them.", "values": {"electron_mass_mₑ": 9.9, "electron_masses_by_direction_mₑ": {"along c": 4.0, "along b": 30, "normal to the bc plane": "over 50"}, "electron_density_of_states_mass_mₑ": 8.9, "effective_density_of_conduction_states_at_300_K_per_cm3": 6.6e+20, "distance_to_the_next_conduction_band_of_its_spin_eV": 0.08, "hole_mass_mₑ": 8.6, "hole_masses_by_direction_mₑ": {"along c": 4.4, "along b": 9.5, "normal to the bc plane": "over 50"}, "hole_density_of_states_mass_mₑ": 12, "effective_density_of_valence_states_at_300_K_per_cm3": 1e+21, "distance_to_the_next_valence_band_of_its_spin_eV": 0.0}, "structure": {"cell": {"a": 12.1, "b": 6.38, "c": 5.374, "beta": 110.41}, "sites": [["Ba", "4i", 0.2828, 0, 0.822], ["Ru", "2a", 0, 0, 0], ["Ru", "4h", 0, 0.2553, 0.5], ["O", "4i", 0.0884, 0, 0.3999], ["O", "4i", 0.402, 0, 0.5134], ["O", "8j", 0.0894, 0.2137, 0.8784]], "relaxed_in": "r²SCAN", "starting_structure": "a calculated one from the Alexandria database"}, "ground_state": {"method": "r²SCAN", "program": "dft", "energy_above_hull_meV_per_atom": 67, "magnetic_order": "antiferromagnetic"}, "notes_on_the_results": {"notes": ["Electrons: 3.95 mₑ along c, 29.8 along b and 62 normal to the bc plane, with a harmonic mean of 9.91. Their density-of-states mass, with all bands and valleys, is 8.87 mₑ. At the edge's own wavevector, the next band of its spin lies 0.36 eV higher. Among the states within 0.1 eV of the edge, that vertical distance falls to about 0.08 eV.", "Holes: 4.37 mₑ along c, 9.47 along b and 73 normal to the bc plane, with a harmonic mean of 8.61. Their density-of-states mass, with all bands and valleys, is 11.8 mₑ. At the edge's own wavevector, the next band of its spin lies 0.03 eV lower. Among the states within 0.1 eV of the edge, that vertical distance falls to zero.", "The gap of these bands, 0.53 eV, is well under HSE06's, 1.93, but HSE06 can overstate the gaps of such compounds, so either may be the nearer.", "The real crystal may be a metal, without these band edges.", "The magnetic cell is twice as large as the crystal's primitive cell. That folds the bands, so the next band can be the same one, brought from another wavevector.", "The remaining notes are on the crystal's structure and ground state.", "In its magnetic order, a distortion strains the crystal by up to 0.4% and shifts atoms by up to 0.03 Å, which is averaged out in the structure that is given.", "Without a U, the gap in r²SCAN of a compound with moments on an open d shell can be several times too narrow.", "The ground state leaves out spin–orbit coupling, which is strong on Ru, and can change or remove the moments, and with them the order and any gap."]}, "run_times": {"this_property": ["r²SCAN single point with band energies, 6 runs (26 atoms, 105 k-points, spin-polarised): from 35 s (bands at 1 k-point) to 93 s (bands at 320 k-points) on 16 vCPUs (AMD EPYC), summing to 7.1 min.", "BoltzTraP2, band interpolation and Boltzmann transport (26 atoms, 18 bands, 573 irreducible k-points): 8 s on 4 vCPUs (Intel Xeon).", "Together these used 1.9 vCPU-hours."]}}